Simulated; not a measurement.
{"formula": "LaFeGe3", "space_group": "Cmmm", "property": "Bader charges", "method": {"name": "r²SCAN, with Bader's analysis of the density", "program": "our DFT code", "known_error": "In our tests on over 100 crystals, our DFT code's and VASP's mean charges of an element differed by 0.01 e in the median, and by about 0.3 e at most, in perchlorates, where our DFT code's match a calculation with all the electrons."}, "notes": ["Sites are numbered by element in the order of the structure's list, and are given only where an element's atoms differ by 0.05 e or more.", "A Bader charge is not an oxidation state: in a salt it's usually smaller, and in an alloy it also counts how the atoms share the space.", "Our own script averages the atoms' charges, and gives any maximum of the density on a bond between two like atoms of a non-metal or metalloid to those atoms.", "Electrons between the atoms, as in an electride, count as an atom's unless the density has a maximum there.", "The remaining notes are on the crystal's structure and ground state.", "r²SCAN puts the magnetic metals Cr, Fe and Co too low in energy beside many of their compounds, so one that has been made can seem unstable, most of all where that element is among its competing phases.", "r²SCAN can give a metal moments that are too large, or that the real one lacks, and can choose the wrong order."], "caution": "The crystal's structure or ground state is in some doubt; see the notes after the results.", "structure": {"cell": {"a": 4.285, "b": 21.785, "c": 4.338}, "sites": [["La", "4i", 0, 0.1683, 0], ["Fe", "4j", 0, 0.3964, 0.5], ["Ge", "4i", 0, 0.4432, 0], ["Ge", "4j", 0, 0.0567, 0.5], ["Ge", "4j", 0, 0.2854, 0.5]], "relaxed_in": "r²SCAN", "starting_structure": "a calculated one from the Alexandria database"}, "values": {"mean_charges_e": {"La": 1.49, "Fe": -0.03, "Ge": -0.49}, "charges_of_unlike_sites_e": {"Ge1": -0.29, "Ge2": -0.27, "Ge3": -0.9}, "mean_basin_volumes_Å3": {"La": 22.0, "Fe": 14.1, "Ge": 21.7}}, "ground_state": {"method": "r²SCAN", "program": "our DFT code", "energy_above_hull_meV_per_atom": 58, "magnetic_order": "antiferromagnetic"}, "notes_on_the_results": {"notes": ["The remaining notes are on the crystal's structure and ground state.", "Another structure of this formula, a measured one (COD 2204979) in space group I4mm, lies 26 meV per atom below the crystal."]}, "run_times": {"this_property": ["Our DFT code, r²SCAN single point with Bader charges (20 atoms, 240 k-points, spin-polarised): 79 s on 16 vCPUs (Intel Xeon)."]}}